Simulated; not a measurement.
{"formula": "Cu2BeSiTe4", "space_group": "I-42m", "property": "self-trapping of a carrier as a small polaron", "of": {"carrier": "hole"}, "method": {"name": "r²SCAN+rVV10 supercell at one k-point, searched from several distortions in PBEsol, with the carrier's self-interaction avoided by taking its energy from an orbital of the distorted, neutral cell and its forces from a run with a twentieth of it", "program": "VASP 6.6.1, with our DFT code for the permittivities", "known_error": "In 34 cases in oxides and halides, of which only three were free holes, it agreed with measurement on whether a carrier traps itself."}, "notes": ["A starting distortion around a single atom was calculated for Te and Cu, and for no other element.", "The values leave out spin–orbit coupling.", "The remaining notes are on the crystal's structure and ground state.", "The ground state's two gaps alone don't show whether spin–orbit coupling has inverted the bands.", "r²SCAN+rVV10 puts Cu's and Ag's filled d levels too high, so such a compound's gap is typically 0.6 to 1.1 eV too narrow, and can close.", "With spin–orbit coupling a gap in r²SCAN+rVV10 is usually too narrow, unless the bands are inverted, so it needn't be nearer the real one than the gap without."], "values": {"trapping_energy_eV": 0.0}, "structure": {"cell": {"a": 5.786, "c": 11.838}, "sites": [["Cu", "4d", 0, 0.5, 0.25], ["Be", "2a", 0, 0, 0], ["Si", "2b", 0, 0, 0.5], ["Te", "8i", 0.244, 0.244, 0.1245]], "relaxed_in": "r²SCAN+rVV10", "starting_structure": "a calculated one, made by putting other elements into a structure from the Materials Project or the Crystallography Open Database and relaxing it with the learned potential PET-OMat"}, "ground_state": {"method": "r²SCAN+rVV10", "program": "our DFT code", "energy_above_hull_meV_per_atom": 33, "magnetic_order": "none"}, "notes_on_the_results": {"notes": ["The supercell has 48 atoms, and its images lie 10.9 Å apart. In that cell, at one mean-value k-point, away from Γ, VASP relaxed four starting distortions with PBEsol, in which none bound the hole, and then the likeliest of them with r²SCAN+rVV10. In r²SCAN+rVV10, at that k-point, the undistorted cell's highest filled orbital is 51% on Te and 48% on Cu, counting only what lies within spheres about the atoms.", "No self-trapped hole was found. From the likeliest starting structure it spread too far to count as localised in both functionals, even when the forces that it exerts on the atoms were artificially increased. So the trapping energy is given as 0. A large polaron, wider than the cell, isn't ruled out."]}, "run_times": {"this_property": ["Our DFT code, r²SCAN single point, 2 runs (8 atoms): 6 s (75 k-points) and 17 s (200 k-points) on 4 vCPUs.", "Our DFT code, r²SCAN single point with band energies, 2 runs (8 atoms, 147 k-points): 9 s (bands at 7 k-points) and 18 s (bands at 71 k-points) on 4 vCPUs.", "Our DFT code, r²SCAN DFPT Γ-point phonons, permittivity and Born charges with their ground state (8 atoms, 200 k-points, further k-points of its own for the field's response): 2.7 min on 4 vCPUs (AMD EPYC 9R45)."]}}